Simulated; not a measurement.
{"formula": "C28H26Mn2N4O10", "space_group": "P-1", "property": "refractive index and optical absorption", "method": {"name": "r²SCAN+rVV10 by independent particles, moved to HSE06's gap, without excitons, local fields, phonons or spin–orbit coupling", "program": "dft", "known_error": "We have no test on magnets, and in our tests on 54 other crystals with direct gaps over 1.2 eV, it missed the refractive index measured below the gap by 3% on average."}, "notes": ["The onsets share the error of HSE06's gap. In our tests on eight chalcogenides of divalent manganese, HSE06 missed the measured gap by 0.3 eV on average, and was about 1 eV too narrow in the one oxide.", "Coordinates of k are in the reciprocal axes of the conventional cell.", "The remaining notes are on the crystal's structure and ground state.", "Without a U, the gap in r²SCAN+rVV10 of a compound with moments on an open d shell can be several times too narrow.", "r²SCAN+rVV10 can choose the wrong magnetic order, or give one to a crystal that really has none."], "caution": "Some of these results are doubtful; see the notes after them.", "structure": {"cell": {"a": 7.525, "b": 9.782, "c": 10.409, "alpha": 77.48, "beta": 67.97, "gamma": 67.88}, "sites": [["N", "2i", 0.1022, 0.0763, 0.1817], ["N", "2i", 0.3926, 0.8396, 0.0638], ["H", "2i", 0.0795, 0.8169, 0.6404], ["H", "2i", 0.167, 0.5847, 0.025], ["H", "2i", 0.1004, 0.206, 0.8543], ["H", "2i", 0.1364, 0.4902, 0.6725], ["H", "2i", 0.1565, 0.3711, 0.4172], ["H", "2i", 0.1613, 0.0825, 0.4812], ["H", "2i", 0.265, 0.5933, 0.7641], ["H", "2i", 0.3081, 0.5081, 0.5052], ["H", "2i", 0.2925, 0.4149, 0.1644], ["H", "2i", 0.314, 0.0221, 0.7653], ["H", "2i", 0.38, 0.9517, 0.4539], ["H", "2i", 0.4337, 0.2091, 0.3266], ["H", "2i", 0.4127, 0.369, 0.9109], ["Mn", "2i", 0.2645, 0.8682, 0.2862], ["C", "2i", 0.0484, 0.6706, 0.3841], ["C", "2i", 0.0431, 0.8079, 0.7525], ["C", "2i", 0.091, 0.6779, 0.9655], ["C", "2i", 0.0743, 0.4236, 0.5145], ["C", "2i", 0.0603, 0.2031, 0.9657], ["C", "2i", 0.1445, 0.683, 0.822], ["C", "2i", 0.1542, 0.0809, 0.0425], ["C", "2i", 0.2216, 0.4371, 0.5754], ["C", "2i", 0.313, 0.9484, 0.9772], ["C", "2i", 0.3732, 0.2896, 0.6047], ["C", "2i", 0.3756, 0.934, 0.8355], ["C", "2i", 0.4017, 0.3102, 0.1265], ["C", "2i", 0.4809, 0.197, 0.2165], ["C", "2i", 0.4686, 0.2863, 0.987], ["O", "2i", 0.0502, 0.7815, 0.431], ["O", "2i", 0.1468, 0.6372, 0.2632], ["O", "2i", 0.2472, 0.9892, 0.4387], ["O", "2i", 0.389, 0.1772, 0.5564], ["O", "2i", 0.4755, 0.2912, 0.6776]], "relaxed_in": "r²SCAN+rVV10", "starting_structure": "a measured one from the Crystallography Open Database"}, "values": {"refractive_index_at_long_wavelengths": 1.74, "electronic_permittivity": 3.03, "refractive_index_at_589_nm": 1.78, "refractive_index_at_589_nm_by_polarisation": {"at 25° from a": 1.56, "at 29° from c": 1.82, "at 46° from b": 1.94}, "birefringence_at_long_wavelengths": 0.332, "birefringence_at_589_nm": 0.374, "abbe_number": 23, "onset_of_direct_absorption_at_1_per_μm_eV": 3.58, "onset_above_band_gap_eV": 0.89, "onset_of_direct_absorption_at_10_per_μm_eV": 4.81, "direct_absorption_at_589_nm_per_μm": 0, "efficiency_of_an_ideal_solar_cell_0.5_μm_thick_by_direct_absorption_percent": 1.6}, "ground_state": {"method": "r²SCAN+rVV10", "program": "dft", "energy_above_hull_meV_per_atom": 168, "magnetic_order": "ferromagnetic", "kind_of_order_is_decided_in_this_method": false}, "notes_on_the_results": {"notes": ["Every transition is moved up by 1.51 eV, which makes the least direct gap 2.79 eV, as in HSE06. The band gap in HSE06 is 2.68 eV, and without a phonon or the flip of a spin nothing is absorbed between the two.", "The transition across r²SCAN+rVV10's least direct gap, at the zone-boundary point k = (0, 0.5, 0), is forbidden or nearly so: its Kane energy 2|p|²/m is under 0.01 eV. The first transition at that point whose mean Kane energy is 1 eV or more lies 2.09 eV higher.", "Direct absorption that is under 1 per μm, but can still matter in a thick piece, begins at the least direct gap of 2.79 eV.", "Some polarisation reaches 1 per μm at 3.03 eV, and each has done so by 4.40 eV. But they don't all reach it at once until 4.63 eV.", "Up to 10 eV, the mean ε₂, smoothed, has 5 peaks, of which the lowest in energy and the most prominent are 0.39 at 3.8 eV, 3.5 at 5.2 eV, 2.4 at 6.3 eV and 2.6 at 7.2 eV.", "Sunlight (AM1.5G) offers 4.2 mA/cm² above the band gap of 2.68 eV, of which a film 500 nm thick on a mirror, with no reflection at its front, absorbs 0.7 by direct transitions. With only the radiative loss of a perfect absorber with that gap, a film's efficiency would be 1.6%. That is as uncertain as the absorption near the edge.", "The shift exceeds the gap that it corrects, so the strength of the absorption near the edge is uncertain. Where that absorption is strong, the index is uncertain too, even at long wavelengths. In a magnet one shift for all transitions is crude, and those within an ion's own shell, which colour many such crystals, are missing. Local fields would lower the index and the absorption most for light polarised perpendicular to its chains.", "The remaining notes are on the crystal's structure and ground state.", "The magnetic order is undecided, since the lowest states are too close to rank with confidence."]}, "run_times": {"this_property": ["HSE06 single point with band energies (70 atoms, 12 k-points, bands at 6 k-points, spin-polarised): 93 s on 32 vCPUs (AMD EPYC).", "r²SCAN+rVV10 single point with independent-particle optics, 2 runs (70 atoms, 80 k-points, spin-polarised): 3.6 min (1 k-point for the optics, 93 empty bands) and 36 min (173 empty bands) on 16 vCPUs (AMD EPYC).", "Together these used 11 vCPU-hours."]}}